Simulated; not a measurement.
{"material": "perovskite SrTiO₃ with 1 Zr for Ti in 4 formula units, as a (001) film at −1% biaxial strain", "wanted": "its permittivity, soft modes and gap, as a capacitor's dielectric", "series": ["perovskite SrTiO₃ with 1 Zr for Ti in 4 formula units, as a (001) film under biaxial strain: the strain changes", "perovskite SrTiO₃ with 1 M for Ti in 4 formula units, as a (001) film at −1% biaxial strain: M changes"], "method": "Plane-wave PAW DFT in VASP 6.6.1 (a patched build, r10), at 0 K and without spin, in a neutral periodic cell, Sr₄Ti₃ZrO₁₂. It has a cutoff of 600 eV, mostly the GW potentials, a correction for Pulay stress, and 16 k-points, moved a quarter of a step off Γ. The learned potential PET-MAD searched for distortions from 33 shaken starts, and PBEsol relaxed its lowest minimum. Each functional relaxed the atoms and the lattice itself, and went on downhill wherever a vibration at Γ was unstable, alone or with a strain, whose stiffness was taken from the learned potential. So only distortions with this cell's period were tried. The film is a bulk cell with no surfaces, which can stretch and shear out of its plane. Its strain is counted from the stress-free cell's lattice in the same functional, made cubic at its own volume, and is positive in tension. Force constants are by central differences: along all 57 directions in PBEsol, and along the soft and polar ones (14 in r²SCAN+rVV10 and 18 in the LDA) in the others, with PBEsol's between the rest. Optical permittivities and Born charges are by perturbation theory, which VASP doesn't have for meta-GGAs. So each permittivity that is labelled r²SCAN+rVV10 has that functional's structure and forces, but PBEsol's optical part and Born charges on that structure. For fields of 1 MV/cm, the atoms are relaxed at fixed strain under the field's forces on their zero-field Born charges, with the symmetry that the field leaves. Gaps are on a finer mesh through Γ. A hybrid's is for the r²SCAN+rVV10 structure, as PBEsol's gap there plus the hybrid's change from it on a coarse mesh. The dielectric-dependent hybrid is PBE0 with its share of exact exchange set to 1 over PBEsol's mean optical permittivity there.", "definitions": "Permittivities are relative and at fixed strain, for one domain with classical ions at 0 K, and have no part from moving walls, hopping defects or carriers. a, b and c are the conventional axes of the ideal perovskite structure, as this cell deforms them. Where it shears them, values along a, b and c are along the three perpendicular directions that lie nearest to them. A mean is a third of the trace. A numerical range is for every force constant being 0.1 eV/Å² stiffer or softer, and a permittivity is given as over a value where a direction that carries a dipole is too flat to resolve. The permittivity between two fields is the change in electric displacement over the change in field, each applied to the relaxed cell. An axis's soft mode is the lowest transverse vibration that gives at least a tenth of the ions' permittivity along it, or else the one that gives most. Where several give about a tenth, a slight change in the forces can change which that is. Even with no strain, a film's plane can split equal vibrations, and so their share. A negative frequency is an imaginary one. A polar distortion is one that allows a polarisation which the ions on their ideal sites wouldn't, and may be only a dopant's off-centring. Shifts are from the nearest ideal sites, less the anions' mean shift. Their polarisation has no part from the electrons, and includes that of the atoms that move around a dopant or vacancy, which isn't ferroelectricity. Space groups hold within 0.012 Å, and coordinations are Hoppe's effective ones. A cell's framework is the bonds of the cations on Ti's sites, up to 1.3 times each one's mean length. The cell counts as its phase while it keeps most of the ideal framework's bonds, gains few others, and keeps roughly its shape, so it may be tilted, distorted, or rebuilt around a dopant.", "known_errors": ["Against measurements, where the first method is judged by marks that were set beforehand. In these checks alone, a cell with any polar distortion counts as having a 1/ε of 0, since none of the measured crystals is ferroelectric.", "1/ε of titanates and KTaO₃ at room temperature, in r²SCAN+rVV10, PBEsol and the LDA: 5 values are off by a mean 46%, 61% and 32%, or with signs −43%, −61% and −12% (mark 20%). That misses. Scored again afterwards, with each polar cell's own permittivity: 5 values are off by a mean 36%, 42% and 32%, or with signs −33%, −41% and −12%.", "1/ε of rutile, titanates and BaZrO₃ under 50 K, in r²SCAN+rVV10, PBEsol and the LDA: 6 values are off by a mean 32%, 49% and 31%, or with signs −27%, −49% and −2.7% (mark 20%). That misses.", "1/ε between undoped oxides or their axes, in r²SCAN+rVV10, PBEsol and the LDA: 20 changes are off by 23%, 24% and 26% of their mean size (mark 50%); the sign is right in 20, 20 and 20 of 20 (mark 80%). That passes. Scored again afterwards, with each polar cell's own permittivity: 20 changes are off by 24%, 26% and 26% of their mean size; the sign is right in 20, 19 and 20 of 20.", "1/ε with doping or alloying, in rutile, perovskites and MgO, where Al in rutile has only a sign, in r²SCAN+rVV10, PBEsol and the LDA: 7 changes are off by 132%, 122% and 136% of their mean size (mark 50%); the sign is right in 8, 5 and 7 of 10 (mark 80%). That misses. Scored again afterwards, with each polar cell's own permittivity: 7 changes are off by 62%, 72% and 63% of their mean size; the sign is right in 8, 6 and 7 of 10.", "Whether a crystal, alloy or strained film is ferroelectric when cold, in r²SCAN+rVV10, PBEsol and the LDA: it's right in 17, 15 and 17 of 19 (mark 80%). That passes.", "Anatase's soft mode under strain, with no measurement on strained rutile, in r²SCAN+rVV10, PBEsol and the LDA: 3 changes are off by 113%, 121% and 62% of their mean size (mark 50%); the sign is right in 3, 3 and 3 of 3 (mark 100%). That misses.", "SrTiO₃'s permittivity between ±1 MV/cm at room temperature, from a fit that is probably extrapolated, and which of two directions in rutile a field lowers more, in r²SCAN+rVV10, PBEsol and the LDA: 1 value is off by 39%, 54% and 17%, or with signs 39%, 54% and 17% (mark 30%); the sign is right in 1, 1 and 1 of 1 (mark 100%). That misses.", "Undoped oxides' soft modes at room temperature, in r²SCAN+rVV10, PBEsol and the LDA: 11 values are off by a mean 17%, 27% and 15%, or with signs −14%, −27% and −9% (mark 15%). That misses.", "Lattice constants from rutile to RuO₂, IrO₂ and SnO₂, in r²SCAN+rVV10, PBEsol and the LDA: 6 changes are off by 10%, 17% and 16% of their mean size (mark 20%); the sign is right in 6, 6 and 6 of 6 (mark 100%). That passes.", "Undoped oxides' lattice constants at room temperature, in r²SCAN+rVV10, PBEsol and the LDA: 12 values are off by a mean 0.2%, 0.3% and 1.2%, or with signs −0.2%, −0.3% and −1.2% (mark 0.5%). That passes.", "Undoped oxides' optical permittivity, which for the first method is PBEsol's on its structure, in r²SCAN+rVV10, PBEsol and the LDA: 7 values are off by a mean 15%, 16% and 15%, or with signs 15%, 16% and 15% (mark 10%). That misses.", "Undoped oxides' gaps, mostly optical ones, in HSE06, the dielectric-dependent hybrid, r²SCAN+rVV10, PBEsol and the LDA: 18 values are off by a mean 8%, 6%, 29%, 42% and 40%, or with signs −2.6%, 3.0%, −29%, −42% and −40% (mark 10%); 11 changes are off by 38%, 20%, 38%, 48% and 43% of their mean size (mark 50%); the sign is right in 10, 11, 10, 9 and 10 of 11 (mark 80%). That passes.", "Undoped SrTiO₃ is slightly ferroelectric here in r²SCAN+rVV10 and PBEsol, but not in the LDA, so a change that undoes this can raise its permittivity. The real crystal isn't polar even when cold, because of its ions' quantum motion, which is left out here.", "A ferroelectric cell's permittivity is that of one frozen domain. So a dopant or strain that makes it more polar can lower it here, and yet raise it at room temperature, by bringing the Curie point nearer. No such permittivity has a check against measurements.", "A finer k-mesh moved a soft mode's force constant by up to 0.1 eV/Å² in rutile, anatase and SrTiO₃, which is about 3% of a permittivity of 100, and 30% of one of 1,000. Equivalent axes can differ by as much. Four cases were repeated whole on finer meshes, which moved their gaps by under 1%.", "In the first 63 repeats in Quantum ESPRESSO, with other potentials, PBEsol's 1/ε differed by a median 3%. Soft crystals differed more: KTaO₃'s permittivity was about 330 here and 2,500 there, and BaO's 109 and 75.", "A doped cell is one arrangement, and not an average over them. So the arrangement, and the cell's shape, can decide the sign of a change, and of a trend with the share.", "The learned potential slightly favours polar forms. Of the first 135 cells that were searched again from another seed, two ended lower, by 1 and 4 meV per formula unit. "], "doubts": ["Some of these results are doubtful; see the notes after them."], "static_permittivity_normal_to_the_film": {"r²SCAN+rVV10": 42.3, "PBEsol": 50.1, "LDA": 46.2}, "static_permittivity_along_a_b_c": {"r²SCAN+rVV10": [660, 690, 42.3], "PBEsol": [211, 221, 50.0], "LDA": [270, 270, 46.2]}, "mean_static_permittivity": {"r²SCAN+rVV10": 466, "PBEsol": 161, "LDA": 195}, "principal_static_permittivities": {"r²SCAN+rVV10": [42.3, 640, 720], "PBEsol": [49.8, 195, 237], "LDA": [46.2, 259, 281]}, "optical_permittivity_along_a_b_c": {"PBEsol on the r²SCAN+rVV10 structure": [5.74, 5.74, 5.5], "PBEsol": [5.69, 5.69, 5.48], "LDA": [5.77, 5.77, 5.6]}, "normal to the film": {"static_permittivity's_numerical_range": {"r²SCAN+rVV10": [41.5, 43.2], "PBEsol": [45.5, "no upper bound"], "LDA": [45.2, 47.3]}, "permittivity_between_fields_of_±1_MV_per_cm": {"r²SCAN+rVV10": 42.9, "PBEsol": 50.9, "LDA": 48.2}, "polarisation_gained_in_each_field_uC_per_cm2": {"r²SCAN+rVV10": [3.91, 3.5], "PBEsol": [4.42, 4.41], "LDA": [4.61, 3.74]}, "energy_stored_in_each_field_J_per_cm3": {"r²SCAN+rVV10": [2.0, 1.73], "PBEsol": [2.23, 2.23], "LDA": [2.44, 1.83]}}, "soft_mode_along_a_b_c_per_cm": {"r²SCAN+rVV10": [31, 31, 165], "PBEsol": [80, 80, 36], "LDA": [34, 33, 169]}, "its_share_of_the_ions'_permittivity": {"r²SCAN+rVV10": [0.15, 0.38, 0.14], "PBEsol": [0.23, 0.6, 0.15], "LDA": [0.17, 0.16, 0.17]}, "the_cell's_lowest_and_highest_optical_vibration_per_cm": {"PBEsol": [28, 819]}, "gap_eV": {"r²SCAN+rVV10": 2.46, "PBEsol": 2.16, "LDA": 2.1, "HSE06": 3.6, "dielectric-dependent hybrid": 3.67}, "dielectric-dependent_hybrid's_share_of_exact_exchange": 0.177, "space_group": {"r²SCAN+rVV10": "P1, with a polar distortion", "PBEsol": "P1, with a polar distortion", "LDA": "P1, with a polar distortion"}, "a_b_c_A": {"r²SCAN+rVV10": [3.913, 3.913, 4.014], "PBEsol": [3.908, 3.908, 4.007], "LDA": [3.869, 3.869, 3.972]}, "angles_deg": {"r²SCAN+rVV10": [90.0, 90.0, 90.0], "PBEsol": [89.9, 89.9, 90.0], "LDA": [90.0, 90.0, 90.0]}, "volume_per_formula_unit_A3": {"r²SCAN+rVV10": 61.48, "PBEsol": 61.18, "LDA": 59.46}, "mean_polar_shift_of_Ti_along_a_b_c_A": {"r²SCAN+rVV10": [0.005, 0.004, -0.092], "PBEsol": [0.028, 0.026, -0.096], "LDA": [0.002, 0.002, -0.08]}, "polarisation_of_the_ions'_shifts_by_formal_charges_uC_per_cm2": {"r²SCAN+rVV10": 10.3, "PBEsol": 12.1, "LDA": 9.0}, "mean_angle_at_the_anions_that_join_octahedra_deg": {"r²SCAN+rVV10": 169.3, "PBEsol": 167.1, "LDA": 167.9}, "as_a_film": {"normal_along_a_b_c": [0.0, 0.0, 1.0], "mean_stress_in_the_plane_GPa": {"r²SCAN+rVV10": -1.0, "PBEsol": -0.9, "LDA": -0.9}, "energy_over_the_stress-free_cell_meV_per_formula_unit": {"r²SCAN+rVV10": 1.4, "PBEsol": 1.8, "LDA": 1.2}}, "what_explains_them_in_r²SCAN+rVV10": {"by_element": {"Sr": {"mean_bond_A": 2.733, "shortest_bond_A": 2.562, "coordination": 10.7, "largest_shift_A": 0.12, "mean_PBEsol_born_charge_along_a_b_c_e": [2.49, 2.49, 2.64]}, "Zr": {"mean_bond_A": 2.068, "shortest_bond_A": 2.063, "coordination": 6.0, "largest_shift_A": 0.03, "mean_PBEsol_born_charge_along_a_b_c_e": [6.49, 6.5, 6.51]}, "Ti": {"mean_bond_A": 1.947, "shortest_bond_A": 1.849, "coordination": 5.8, "largest_shift_A": 0.14, "mean_PBEsol_born_charge_along_a_b_c_e": [6.9, 6.9, 6.14]}, "O": {"largest_shift_A": 0.41, "mean_PBEsol_born_charge_along_a_b_c_e": [-3.09, -3.1, -2.96]}}, "framework's_bonds": {"ideal": 24, "lost": 0, "new": 0}, "valence_edge": {"over_the_mean_potential_at_the_oxygen_cores_eV": 122.01, "elements'_shares": {"O": 0.98}}, "conduction_edge": {"over_the_mean_potential_at_the_oxygen_cores_eV": 124.47, "elements'_shares": {"Ti": 0.96}}}, "changes": {"from": "perovskite SrTiO₃ with 1 Zr for Ti in 4 formula units, as a (001) film at 0% biaxial strain", "1000 over the static permittivity normal to the film": {"r²SCAN+rVV10": 3.3, "PBEsol": 0.3, "LDA": 4.7, "methods_agree_on_the_sign": "too close to tell"}, "1000 over the mean static permittivity": {"r²SCAN+rVV10": -10.8, "PBEsol": -7.8, "LDA": -5.4, "methods_agree_on_the_sign": "yes"}, "the permittivity between fields of ±1 MV/cm normal to the film": {"r²SCAN+rVV10": -8.5, "PBEsol": -1.2, "LDA": -21.7, "methods_agree_on_the_sign": "too close to tell"}, "the gap, in eV": {"r²SCAN+rVV10": -0.25, "PBEsol": -0.23, "LDA": -0.14, "HSE06": -0.24, "dielectric-dependent hybrid": -0.28, "methods_agree_on_the_sign": "yes"}}, "r²SCAN+rVV10_structure": {"cell_A": [[3.913, 3.913, 0.0], [3.913, -3.913, 0.0], [-0.001, 0.0, -8.028]], "fractional_positions": {"Sr": "0.0006 0.0000 0.4933; 0.0002 0.0001 0.0121; 0.5006 0.5001 0.4933; 0.5003 0.5000 0.0121", "Zr": "0.0001 0.5000 0.7502", "Ti": "0.0011 0.5000 0.2501; 0.5001 0.0000 0.7640; 0.5011 0.0001 0.2614", "O": "0.9995 0.5011 0.4897; 0.9996 0.4989 0.0072; 0.3098 0.2927 0.7465; 0.4997 0.9989 0.4916; 0.2349 0.2350 0.2479; 0.4997 0.0010 0.9973; 0.2071 0.8100 0.7475; 0.2645 0.7353 0.2469; 0.7926 0.1900 0.7466; 0.6899 0.7072 0.7476; 0.7344 0.2645 0.2479; 0.7641 0.7650 0.2469"}}, "notes_on_the_results": {"doubts": ["In PBEsol a vibration that carries a dipole is so soft that the static permittivity normal to the film is uncertain by more than 20%.", "The dopants have one of several orientations to the film, the same at every strain. In the stress-free cell, PBEsol's permittivity is 52.5 normal to this plane, and 52.5 to 111 over the planes that are equivalent without dopants or distortions.", "In r²SCAN+rVV10, PBEsol and the LDA the cell is polar, so its permittivity may be a frozen ferroelectric's, and far from that at room temperature.", "In PBEsol a vibration is so flat that the space group, and the directions of any tilts or polarisation, aren't settled."]}, "run_times": ["a search with the learned potential PET-MAD, 2 runs (20 atoms): 76 to 127 s each on 16 vCPUs (AMD EPYC, Intel Xeon).", "PBEsol relaxation in VASP, 6 runs (20 atoms): 157 to 1,094 s each on 16 vCPUs (AMD EPYC, Intel Xeon).", "PBEsol forces on displaced atoms in VASP, 14 runs (20 atoms): 686 to 1,348 s each on 16 vCPUs (AMD EPYC).", "r²SCAN+rVV10 relaxation in VASP, 4 runs (20 atoms): 583 to 1,370 s each on 16 vCPUs (AMD EPYC, Intel Xeon).", "PBEsol permittivity and Born charges by perturbation theory in VASP, 3 runs (20 atoms): 545 to 682 s each on 16 vCPUs (AMD EPYC, Intel Xeon).", "r²SCAN+rVV10 forces on displaced atoms in VASP, 15 runs (20 atoms): 504 to 953 s each on 16 vCPUs (AMD EPYC, Intel Xeon).", "r²SCAN+rVV10 relaxation under constant forces in VASP, 3 runs (20 atoms): 1,203 to 1,358 s each on 16 vCPUs (AMD EPYC).", "r²SCAN+rVV10 levels on a fine mesh in VASP (20 atoms): 330 s on 16 vCPUs (AMD EPYC).", "PBEsol relaxation under constant forces in VASP, 2 runs (20 atoms): 206 to 313 s each on 16 vCPUs (AMD EPYC, Intel Xeon).", "PBEsol levels on a fine mesh in VASP, 3 runs (20 atoms): 186 to 244 s each on 16 vCPUs (AMD EPYC).", "LDA relaxation in VASP, 2 runs (20 atoms): 427 to 567 s each on 16 vCPUs (AMD EPYC).", "LDA forces on displaced atoms in VASP, 7 runs (20 atoms): 154 to 978 s each on 16 vCPUs (AMD EPYC).", "LDA permittivity and Born charges by perturbation theory in VASP (20 atoms): 493 s on 16 vCPUs (Intel Xeon).", "LDA relaxation under constant forces in VASP, 2 runs (20 atoms): 242 to 460 s each on 16 vCPUs (AMD EPYC).", "LDA levels on a fine mesh in VASP (20 atoms): 132 s on 16 vCPUs (Intel Xeon).", "HSE06 single point in VASP, 2 runs (20 atoms): 494 to 504 s each on 32 vCPUs (AMD EPYC).", "dielectric-dependent hybrid single point in VASP (20 atoms): 356 s on 32 vCPUs (AMD EPYC)."]}